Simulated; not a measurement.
{"formula": "CaNi2GeSi", "space_group": "I4mm", "property": "orbital make-up of the electronic states", "method": {"name": "r²SCAN, with Löwdin's projections of the states", "program": "our DFT code", "known_error": "In our tests on 61 crystals, our DFT code and VASP agreed within 0.05 eV on a centre and 1 point on a share nine times in ten, but another choice of orbitals often changes a share by 10 to 60% of itself, and typically moves a centre by 0.1 eV, or by 0.3 for an early metal's d and 0.7 for a metal's p."}, "notes": ["Our DFT code projects the states on free atoms' orbitals, made orthogonal by Löwdin's method, and our own script averages over energy, so counts and shares are approximate.", "A shell's centre is the mean energy of the middle 80% of its filled states, over all its element's atoms, and its marks are the means around their 10% and 90% points. Its count includes its share of the bonds, so a formally empty shell has one too.", "Energies are from the Fermi level, and states are counted down to −12 eV, or −17 for Ge 4s, Ge 4p and Si 3p. A shell may have gaps between its marks, so its centre is a mean and needn't be a level. Weight in a distant band can pull a mark far out, and the centre too.", "Densities of states are of both spins, and are converged to about 5%, except beside narrow peaks and in dips. Those at the Fermi level are averaged over about 0.1 eV, so beside a steep edge they take in its tail.", "The rest of the states lies in shells that aren't named, such as most elements' outer s, or in no orbital, as between the atoms. Most metals' empty p shells aren't projected on, so their neighbours' counts and shares take in part of that weight.", "The empty d shell of Ca is projected on for the shares, and not for the counts.", "The d shell of Ca is wide enough to take in part of the neighbours' states, so its weight at the Fermi level can be too high."], "structure": {"cell": {"a": 3.996, "c": 9.844}, "sites": [["Ca", "2a", 0, 0, 0], ["Ni", "4b", 0, 0.5, 0.2451], ["Ge", "2a", 0, 0, 0.372], ["Si", "2a", 0, 0, 0.6341]], "relaxed_in": "r²SCAN", "starting_structure": "a calculated one from the Open Quantum Materials Database"}, "values": {"filled_shells": {"Ni 3d": {"electrons_per_atom": 8.9, "centre_eV": -2.24, "lower_mark_eV": -3.7, "upper_mark_eV": -0.9}, "Ge 4s": {"electrons_per_atom": 1.5, "centre_eV": -9.14, "lower_mark_eV": -10.6, "upper_mark_eV": -4.3}, "Ge 4p": {"electrons_per_atom": 3.4, "centre_eV": -3.33, "lower_mark_eV": -6.0, "upper_mark_eV": -0.7}, "Si 3p": {"electrons_per_atom": 3.3, "centre_eV": -3.45, "lower_mark_eV": -6.0, "upper_mark_eV": -0.8}}, "states_at_the_fermi_level_per_eV_per_atom": 0.56, "mean_states_per_eV_per_atom_in_ranges_from_the_fermi_level": {"−1.5 to 0 eV": 0.6, "−0.3 to 0 eV": 0.64, "0 to 0.3 eV": 0.53, "0 to 1.5 eV": 0.39}, "shares_at_the_fermi_level_percent": {"Ni 3d": 49, "Ge 4p": 15, "Si 3p": 14, "Ca 3d": 13, "Ge 4s": 1, "the rest": 9}, "states_at_the_fermi_level_per_eV_per_atom_of_its_element": {"Ca 3d": 0.35, "Ni 3d": 0.68, "Ge 4s": 0.038, "Ge 4p": 0.41, "Si 3p": 0.4}}, "ground_state": {"method": "r²SCAN", "program": "our DFT code", "energy_above_hull_meV_per_atom": 14, "magnetic_order": "none"}, "notes_on_the_results": {"notes": ["Within 1.5 eV of the Fermi level the density of states, per eV and atom and averaged over about 0.1 eV, is highest (0.82) at −0.40 eV. Within 1.5 eV of the Fermi level it is lowest (0.25) at the upper end of that range."]}, "run_times": {"this_property": ["Our DFT code, r²SCAN single point with density of states, 2 runs (5 atoms, 10×10×10 k-mesh, 18×18×18 k-mesh for the density of states): 53 to 61 s each on 4 vCPUs (AMD EPYC).", "Of these, the runs added for the analysis of the shells (methods run: r²SCAN) used 3.5 vCPU-minutes.", "Of these, the runs added for the analysis of the Fermi level (methods run: r²SCAN) used 4.1 vCPU-minutes.", "A calculation may also rest on runs that weren't added for it."]}}